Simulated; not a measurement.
{"formula": "BiI3", "space_group": "R-3", "property": "relaxed structure and ground state", "method": {"name": "rVV10", "program": "VASP 6.6.1", "in_general": "The crystal is relaxed with density functional theory in VASP, a plane-wave PAW code, using rVV10, a nonlocal van der Waals functional, with spin. DFT starts from a learned potential's guess (PET-MAD or PET-OMat) where that lies near the starting structure, and from the starting structure too where the guess goes far. A few collinear magnetic orders are tried wherever a moment survives, and the relaxation keeps the starting symmetry unless such an order lowers it. All this is at 0 K, for perfectly ordered crystals, without zero-point energy, spin–orbit coupling or a Hubbard U. VASP gives the energies, forces and stresses, and our own optimiser moves the atoms and the cell, with the stress corrected for the finite cutoff.", "caveats": ["Spin–orbit coupling, which is left out, may narrow this gap. In our tests on 266 insulators with bismuth, pooled over methods from PBE and r²SCAN to hybrids and G₀W₀, it took 0.45 eV off the gap in the median, and up to 1.7."]}, "values": {"volume_Å3_per_atom": 43.33, "density_g_per_cm3": 5.65, "formation_energy_eV_per_atom": -0.437, "band_gap_eV": 2.13, "least_direct_gap_eV": 2.17, "magnetic_order": "none"}, "structure": {"cell": {"a": 7.622, "c": 20.669}, "sites": [["Bi", "6c", 0, 0, 0.1666], ["I", "18f", -0.0024, 0.3354, 0.9221]], "relaxed_in": "rVV10", "starting_structure": "a measured one from the Crystallography Open Database", "before_relaxation": {"space_group": "R-3", "cell": {"a": 7.516, "c": 20.718}, "sites": [["Bi", "6c", 0, 0, 0.1667], ["I", "18f", 0.002, 0.3415, 0.9195]]}}, "measured": ["Measured at an unlisted temperature: a = 7.516 Å and c = 20.718 Å (Zeitschrift für Kristallographie 123, 67, 1966; COD 8104287). The relaxed volume is 2.6% larger. In the measured cell, the relaxed fractional coordinates put every atom within 0.07 Å of its measured place."], "notes_on_the_results": {"notes": ["Relaxed BiI₃: space group R-3, 8 atoms in the primitive cell, 43.33 Å³ per atom, 5.65 g/cm³", "Neighbours: Bi has 6 I (3 at 3.14 and 3 at 3.15 Å) [BiI₆ octahedron]. I has 2 Bi at 3.14 and 3.15 Å (89° apart).", "The strongest bonds, judged by their lengths, form layers, and the shortest contact between those is I–I at 4.07 Å.", "Formation energy: −0.437 eV per atom, from rhombohedral Bi (space group R-3m) and solid I₂ (space group Cmce).", "Magnetism: no moments survive from a start with parallel spins.", "Band gap (rVV10): 2.13 eV, indirect, from a point near k = (0.04, 0.21, 0.1) to a point near k = (0, 0, 1.25). The least direct gap is 2.17 eV, at a point near k = (0, 0, 1). Spin–orbit coupling, which is left out, may narrow this gap. In our tests on 266 insulators with bismuth, pooled over methods from PBE and r²SCAN to hybrids and G₀W₀, it took 0.45 eV off the gap in the median, and up to 1.7. Here k is in the reciprocal axes of the conventional cell."]}, "run_times": {"this_calculation": ["VASP, rVV10 single point (8 atoms, 16 k-points, spin-polarised, light settings): 24 s on 16 vCPUs (AMD EPYC).", "The learned potential PET-OMat, finite-difference Hessian to precondition DFT's relaxation, 2 runs (8 atoms): 10 to 14 s each on 4 vCPUs (Intel Xeon).", "VASP, rVV10 relaxation, 2 runs (8 atoms): 2.5 min (16 k-points, 5 steps) and 3.0 min (4×4×4 k-mesh, 3 steps) on 16 vCPUs (AMD EPYC).", "VASP, rVV10 single point with band energies (8 atoms, 3×3×3 k-mesh, bands at 128 k-points): 2.5 min on 16 vCPUs (Intel Xeon).", "Together these used 2.2 vCPU-hours."]}}